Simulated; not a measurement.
{"formula": "BaZnAm2O5", "space_group": "I4/mcm", "property": "relaxed structure and formation energy", "method": {"name": "r²SCAN", "program": "dft", "known_error": "On compounds of Pa to Cm in our tests, with or without rVV10, it missed over 50 measured formation enthalpies by 0.07 to 0.08 eV per atom and 147 volumes by 2.2% on average."}, "notes": ["DFT took every step of the relaxation. No distortion of lower symmetry was looked for, except any that an order of spins or orbitals brings, so the crystal may be unstable against one.", "The values with spin–orbit coupling rest on a further run, with no atom moved and the spins started along c. All the others leave it out. With Pa to Cm we haven't tested the coupling's effect on the formation energy against measurement, and it can differ much between functionals and between programs.", "The hull is built from a list of measured and predicted phases of these elements, in the same method. Most of those were relaxed by a learned potential and then loosely by DFT, which in a few left the potential's cell as it was.", "In our tests the cohesive energies of Th to Cm missed by up to 1 eV per atom.", "The density takes Am's mass number as 243.", "A label such as O1 counts that element's sites, in the structure's order.", "Nearly all the compounds of Am from which the hull is built are copies of like elements' compounds, so a missing competing phase is likelier than usual.", "A partly filled 5f shell has several states in r²SCAN, and a calculation can end in one that is up to 0.1 eV per atom above the lowest, with another gap and another ranking of the magnetic orders. In our tests against measurement, r²SCAN bound trivalent americium too weakly, by about 0.8 eV for each Am atom, and tetravalent by 0.4. So it can make americium divalent where it really isn't.", "The moments on americium are the spins alone, without the orbital moment. In trivalent americium, the usual kind, the orbital moment cancels the spin, so americium may really have no moment.", "Americium has no stable isotope, so this crystal is radioactive.", "With spin–orbit coupling a gap in r²SCAN is usually too narrow, so it needn't be nearer the real one than the gap without.", "r²SCAN can choose the wrong magnetic order, or give one to a crystal that really has none."], "caution": "Some of these results are doubtful; see the notes after them.", "structure": {"cell": {"a": 6.703, "c": 11.627}, "sites": [["Ba", "4a", 0, 0, 0.25], ["Zn", "4b", 0, 0.5, 0.25], ["Am", "8h", 0.1757, 0.6757, 0], ["O", "4c", 0, 0, 0], ["O", "16l", 0.1471, 0.6471, 0.3675]], "relaxed_in": "r²SCAN", "before_relaxation": {"source": "a guess, made by putting other elements into another crystal's structure, with its cell estimated from like compounds, by learned potentials and a fit to DFT's volumes", "space_group": "I4/mcm", "cell": {"a": 6.741, "c": 11.387}, "sites": [["Ba", "4a", 0, 0, 0.25], ["Zn", "4b", 0, 0.5, 0.25], ["Am", "8h", 0.1741, 0.6741, 0], ["O", "4c", 0, 0, 0], ["O", "16l", 0.1446, 0.6446, 0.3696]]}}, "values": {"formation_energy_eV_per_atom": -2.761, "energy_above_hull_meV_per_atom": 31, "cohesive_energy_eV_per_atom": 5.24, "band_gap_eV": 0.12, "gap_is_direct": true, "least_direct_gap_eV": 0.12, "density_g_per_cm3": 9.78, "volume_Å3_per_atom": 14.51, "magnetic_order": "ferromagnetic", "kind_of_order_is_decided_in_this_method": true, "net_moment_μB_per_formula_unit": 12.0, "formation_energy_with_spin_orbit_eV_per_atom": -2.798, "band_gap_with_spin_orbit_eV": 0.0, "dimensions_of_bonding": 3, "is_polar": false, "nearest_neighbours_Å": {"Zn–O": 1.95, "Am–O": 2.28, "Ba–O": 2.9}, "neighbours": {"Ba": "10 O (8 at 2.90 and 2 at 2.91 Å)", "Zn": "4 O at 1.95 Å [ZnO₄ tetrahedron, angles 91 to 119°]", "Am": "8 O (2 at 2.28, 2 at 2.47 and 4 at 2.66 Å)", "O1": "4 Am at 2.47 Å and 2 Ba at 2.91 Å", "O2": "1 Zn at 1.95 Å, 3 Am (1 at 2.28 and 2 at 2.66 Å) and 2 Ba at 2.90 Å"}, "shortest_distances_of_other_pairs_Å": {"Am–Am": 3.33, "Zn–Am": 3.35, "Ba–Zn": 3.35, "Ba–Am": 3.82}, "lowest_mixture_of_other_formulas": [{"formula": "Am2O3", "space_group": "Ia-3", "share_of_atoms": 0.556, "formation_energy_eV_per_atom": -3.215}, {"formula": "BaZnO2", "space_group": "P3_121", "share_of_atoms": 0.444, "formation_energy_eV_per_atom": -2.263, "structure_is_from": "the Materials Project"}], "energy_above_that_mixture_meV_per_atom": 31}, "notes_on_the_results": {"notes": ["Through its 10 O, Ba shares faces with 8 Am, edges with 4 Ba and 4 Zn, and corners with 2 Ba and 8 Am. Through its 4 O, Zn shares edges with 4 Ba and 4 Am, and corners with 4 Am. Through its 8 O, Am shares faces with 4 Ba and 5 Am, edges with 2 Zn, and corners with 4 Ba, 2 Zn and 2 Am.", "The formation energy is relative to bcc Ba, hcp Zn, distorted double hcp Am (antiferromagnetic in r²SCAN, unlike the real metal) and O₂ molecules.", "Another structure of this formula, one built by analogy with a form of BaSm₂ZnO₅, in space group Pnma, lies 13 meV per atom below the crystal. That structure has a formation energy of −2.775 eV per atom and 14.9 Å³ per atom, and is listed with 36 atoms in its primitive cell. On its own mesh of k-points, that structure's gap is 0.4 eV in r²SCAN (a full calculation may find another magnetic order, and a gap that differs by about 1 eV).", "The relaxed crystal is itself among the listed phases, one built by analogy with a form of BaNd₂ZnO₅.", "The gap depends on the magnetic order: on the k-points of the final runs in r²SCAN, an order with opposed spins at +10.2 meV per Am has a gap about 0.3 eV wider than the given order's.", "A distortion to a lower symmetry shifts atoms by up to 0.06 Å, which is averaged out in the structure that is given. Before that averaging, Am has 8 O at 2.28 to 2.72 Å.", "The band gap is direct, at Γ. Both edges of the gap belong to the majority spin. r²SCAN puts the filled 5f levels of americium too high and the empty ones too low, so the real gap may be much wider than r²SCAN's, as it was by 1.5 to 2 eV in our tests of three dioxides.", "With spin–orbit coupling it has no gap, as the valence and conduction bands, of both spins together, touch."]}, "run_times": {"relaxation_and_ground_state": ["r²SCAN single point, 3 runs (18 atoms, spin-polarised): from 54 s (32 k-points) to 88 s (128 k-points, light settings) on 4 vCPUs (Intel Xeon), summing to 3.6 min.", "r²SCAN single point, 17 runs (spin-polarised): from 20 s (18 atoms, 5×5×5 k-mesh, light settings) to 9.6 min (36 atoms, 64 k-points, light settings) on 16 vCPUs, summing to 37 min.", "r²SCAN relaxation, 7 runs (spin-polarised): from 1.8 min (18 atoms, 144 k-points, 8 steps) to 84 min (36 atoms, 36 k-points, 25 steps) on 16 vCPUs (Intel Xeon), summing to 2.6 h.", "r²SCAN single point with band energies, 3 runs (18 atoms, spin-polarised): from 25 s (48 k-points, bands at 13 k-points) to 65 s (144 k-points, bands at 95 k-points) on 16 vCPUs (Intel Xeon), summing to 2.3 min.", "r²SCAN+SOC single point with band energies (18 atoms, 48 k-points, bands at 13 k-points): 15 min on 16 vCPUs (Intel Xeon).", "Together these used 57 vCPU-hours."]}}